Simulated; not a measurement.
{"formula": "C4H10O6Zn", "space_group": "C2/c", "property": "band gap under pressure", "method": {"name": "r²SCAN+rVV10, from cells of slightly less and more volume with the shape and atoms relaxed, at 0 K", "program": "dft", "known_error": "In our tests of r²SCAN on nine mostly stiff crystals without moments, the gap's dE/d ln V was on average 1.0 eV from the measured one and its dE/dP 7 meV per GPa, though a soft crystal's error per GPa can be many times that."}, "notes": ["Its molecules, chains or layers are only weakly bound to one another, so the modulus, and any slope per GPa, is rough.", "The remaining notes are on the crystal's structure and ground state.", "In a crystal of molecules, the gap in r²SCAN+rVV10 was typically 35 to 45% narrower than by G₀W₀ in our tests."], "caution": "Some of these results are doubtful; see the notes after them.", "structure": {"cell": {"a": 12.203, "b": 5.527, "c": 10.705, "beta": 91.9}, "sites": [["Zn", "4e", 0, 0.0571, 0.25], ["H", "8f", 0.0903, 0.1692, 0.9375], ["H", "8f", 0.108, 0.3375, 0.8173], ["H", "8f", 0.1067, 0.3342, 0.5264], ["H", "8f", 0.2213, 0.4836, -0.002], ["H", "8f", 0.2238, 0.3203, 0.6301], ["C", "8f", 0.1228, 0.3662, 0.1481], ["C", "8f", 0.1729, 0.4393, 0.5719], ["O", "8f", 0.0805, 0.1807, 0.0935], ["O", "8f", 0.0988, 0.1676, 0.8457], ["O", "8f", 0.1168, 0.3851, 0.2648]], "relaxed_in": "r²SCAN+rVV10", "starting_structure": "a measured one from the Crystallography Open Database"}, "values": {"gap_slope_with_pressure_meV_per_GPa": null, "gap_slope_with_log_volume_eV": null, "least_direct_gap_slope_with_log_volume_eV": null, "hydrostatic_bulk_modulus_GPa": 13.5}, "ground_state": {"method": "r²SCAN+rVV10", "program": "dft", "energy_above_hull_meV_per_atom": 68, "band_gap_eV": 5.58, "magnetic_order": "none"}, "notes_on_the_results": {"notes": ["With 2% less and more volume (steps of 0.02 in ln V), and the shape and atoms relaxed, the pressure changes by +0.30 and −0.24 GPa, which is a bulk modulus of 13.5 GPa. Each 1% of volume changes a by 0.94%, b by −0.07% and c by 0.13%, and the angles too.", "The r²SCAN+rVV10 gap changes by +22 meV when squeezed and by −35 meV when stretched. Those make no single slope. The squeezed side alone gives a dE/d ln V of −1.11 eV and the stretched side −1.73, and neither counts as a result.", "The least direct gap changes by +17 meV when squeezed and by −36 meV when stretched. Those make no single slope. The squeezed side alone gives a dE/d ln V of −0.84 eV and the stretched side −1.78, and neither counts as a result.", "The remaining notes are on the crystal's structure and ground state.", "Its volume ends 11% smaller and its cell's a ends 12% shorter than in the measured structure from which it began. The calculation leaves out thermal and zero-point expansion."]}, "run_times": {"this_property": ["r²SCAN+rVV10 relaxation in a fixed cell, 9 runs (42 atoms, 108 k-points): from 22 s (1 step) to 53 s (7 steps) on 16 vCPUs (Intel Xeon), summing to 5.2 min.", "r²SCAN+rVV10 single point with band energies, 3 runs (42 atoms, 30 k-points): from 11 s (bands at 52 k-points) to 14 s (bands at 51 k-points) on 16 vCPUs (Intel Xeon), summing to 36 s.", "Together these used 93 vCPU-minutes."]}}